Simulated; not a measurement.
{"formula": "PrRh3B2", "space_group": "P6/mmm", "property": "Bader charges", "method": {"name": "r²SCAN, with Bader's analysis of the density", "program": "our DFT code", "known_error": "In our tests on ten compounds of lanthanides with 4f in the core, our DFT code's charge on the lanthanide was 0.03 to 0.08 e higher than VASP's, and no other element's differed by more."}, "notes": ["A Bader charge is not an oxidation state: in a salt it's usually smaller, and in an alloy it also counts how the atoms share the space.", "Our own script averages the atoms' charges, and gives any maximum of the density on a bond between two like atoms of a non-metal or metalloid to those atoms.", "Electrons between the atoms, as in an electride, count as an atom's unless the density has a maximum there.", "The remaining notes are on the crystal's structure and ground state.", "Pr is calculated as trivalent, with its 4f electrons held in the core, so their moment and levels are left out. Its PAW file is pslibrary's, regenerated with an added f projector that was set by agreement with VASP."], "values": {"mean_charges_e": {"Pr": 1.54, "Rh": -0.43, "B": -0.13}, "mean_basin_volumes_Å3": {"Pr": 17.6, "Rh": 15.8, "B": 8.1}}, "structure": {"cell": {"a": 5.483, "c": 3.119}, "sites": [["Pr", "1a", 0, 0, 0], ["Rh", "3g", 0.5, 0, 0.5], ["B", "2c", "1/3", "2/3", 0]], "relaxed_in": "r²SCAN", "starting_structure": "a measured one from the Crystallography Open Database"}, "ground_state": {"method": "r²SCAN", "program": "our DFT code", "energy_above_hull_meV_per_atom": 18, "magnetic_order_without_4f_moments": "none"}, "run_times": {"this_property": ["Our DFT code, r²SCAN single point with Bader charges (6 atoms, 1,296 k-points): 20 s on 4 vCPUs (AMD EPYC)."]}}